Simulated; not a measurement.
{"formula": "C16H14N2O4Zn", "space_group": "P-1", "property": "Bader charges", "method": {"name": "r²SCAN+rVV10, with Bader's analysis of the density", "program": "our DFT code", "known_error": "In our tests on over 100 crystals, our DFT code's and VASP's mean charges of an element differed by 0.01 e in the median, and by about 0.3 e at most, in perchlorates, where our DFT code's match a calculation with all the electrons."}, "notes": ["Sites are numbered by element in the order of the structure's list, and are given only where an element's atoms differ by 0.05 e or more.", "A Bader charge is not an oxidation state: in a salt it's usually smaller, and in an alloy it also counts how the atoms share the space.", "Our own script averages the atoms' charges, and gives any maximum of the density on a bond between two like atoms of a non-metal or metalloid to those atoms.", "The remaining notes are on the crystal's structure and ground state.", "The gap in r²SCAN+rVV10 is typically 20 to 30% too narrow, by our tests."], "structure": {"cell": {"a": 8.08, "b": 8.883, "c": 11.086, "alpha": 92.65, "beta": 106.83, "gamma": 95.98}, "sites": [["N", "2i", 0.1259, 0.2564, 0.1545], ["N", "2i", 0.1444, 0.5524, 0.316], ["H", "2i", 0.0676, 0.7908, 0.0138], ["H", "2i", 0.1254, 0.1115, 0.6043], ["H", "2i", 0.125, 0.0993, 0.8725], ["H", "2i", 0.1544, 0.518, 0.5012], ["H", "2i", 0.157, 0.6011, 0.1382], ["H", "2i", 0.333, 0.2949, 0.3169], ["H", "2i", 0.369, 0.7396, 0.5929], ["H", "2i", 0.3539, 0.1019, 0.4733], ["H", "2i", 0.3745, 0.8296, 0.2157], ["H", "2i", 0.415, 0.062, 0.8734], ["H", "2i", 0.4074, 0.8416, 0.0018], ["H", "2i", 0.4289, 0.0135, 0.6139], ["H", "2i", 0.4568, 0.5572, 0.1189], ["H", "2i", 0.4577, 0.814, 0.782], ["Zn", "2i", 0.0286, 0.6399, 0.7549], ["C", "2i", 0.0493, 0.0048, 0.5601], ["C", "2i", 0.0625, 0.8726, 0.6374], ["C", "2i", 0.0687, 0.2022, 0.0333], ["C", "2i", 0.1757, 0.1418, 0.9711], ["C", "2i", 0.2041, 0.591, 0.4407], ["C", "2i", 0.2056, 0.638, 0.2383], ["C", "2i", 0.2926, 0.2485, 0.2191], ["C", "2i", 0.3022, 0.543, 0.8667], ["C", "2i", 0.3268, 0.7155, 0.4913], ["C", "2i", 0.3279, 0.7645, 0.2823], ["C", "2i", 0.3497, 0.1358, 0.037], ["C", "2i", 0.393, 0.8053, 0.4119], ["C", "2i", 0.407, 0.188, 0.1647], ["C", "2i", 0.4692, 0.4919, 0.9371], ["C", "2i", 0.4694, 0.0618, 0.5364], ["C", "2i", 0.4745, 0.0766, 0.9756], ["O", "2i", 0.0429, 0.2478, 0.405], ["O", "2i", 0.1766, 0.8834, 0.7433], ["O", "2i", 0.2032, 0.5922, 0.9264], ["O", "2i", 0.2621, 0.54, 0.7477]], "relaxed_in": "r²SCAN+rVV10", "starting_structure": "a measured one from the Crystallography Open Database"}, "values": {"mean_charges_e": {"N": -1.35, "H": 0.08, "Zn": 1.33, "C": 0.33, "O": -1.26}, "charges_of_unlike_sites_e": {"H1": 0.09, "H2": 0.09, "H3": 0.1, "H4": 0.13, "H5": 0.11, "H6": 0.08, "H7": 0.08, "H8": 0.05, "H9": 0.06, "H10": 0.05, "H11": 0.05, "H12": 0.02, "H13": 0.08, "H14": 0.1, "C1": -0.05, "C2": 1.69, "C3": 0.54, "C4": -0.02, "C5": 0.54, "C6": 0.51, "C7": 0.51, "C8": 1.68, "C9": -0.02, "C10": -0.03, "C11": -0.01, "C12": -0.01, "C13": -0.04, "C14": -0.03, "C15": 0.02, "C16": 0.02}, "mean_basin_volumes_Å3": {"N": 13.6, "H": 6.2, "Zn": 9.7, "C": 9.9, "O": 17.1}}, "ground_state": {"method": "r²SCAN+rVV10", "program": "our DFT code", "energy_above_hull_meV_per_atom": 189, "magnetic_order": "none"}, "notes_on_the_results": {"notes": ["The basins leave out 7% of the cell, where the density is under 0.001 electrons per bohr³."]}, "run_times": {"this_property": ["Our DFT code, r²SCAN+rVV10 single point with Bader charges (74 atoms, 60 k-points): 78 s on 16 vCPUs (AMD EPYC)."]}}